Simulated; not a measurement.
{"formula": "Sc2H", "space_group": "Pna2_1", "property": "plasma frequency and Fermi velocity", "method": {"name": "r²SCAN", "program": "The DFT code and BoltzTraP2 26.3.1", "known_error": "In our tests on 28 metals, its plasma frequencies missed the measured ones by 13% in the median and were mostly too high, most of all in the magnets Fe and FeSn, at 1.7 and 2.6 times the measured."}, "notes": ["BoltzTraP2 interpolated the bands from 432 irreducible k-points. The sums over the Fermi surface are at 300 K, without spin–orbit coupling. The plasma frequency is Drude's, unscreened. All electrons are taken to have one mean free path λ, which isn't calculated. Correlations that make electrons heavier are left out.", "These are the figures of the magnetic order that is given, and can change much with that order."], "caution": "The crystal's structure or ground state is in some doubt; see the notes after the results.", "values": {"plasma_frequency_eV": 2.41, "rms_fermi_velocity_1e5_m_per_s": 2.51, "resistivity_times_mean_free_path_1e-16_ohm_m2": 22.5, "lowest_plasma_frequency_eV": 2.05, "highest_plasma_frequency_eV": 2.68, "resistivity_times_mean_free_path_along_best_axis_1e-16_ohm_m2": 16.2, "resistivity_times_mean_free_path_along_worst_axis_1e-16_ohm_m2": 32.9, "spin_polarisation_of_current_percent": -4}, "structure": {"cell": {"a": 5.789, "b": 6.675, "c": 5.332}, "sites": [["Sc", "4a", 0.0813, 0.1229, 0], ["Sc", "4a", 0.084, 0.6264, 0.0225], ["H", "4a", 0.0822, 0.6214, 0.4099]], "relaxed_in": "r²SCAN", "starting_structure": "a calculated one from the Alexandria database"}, "ground_state": {"method": "r²SCAN", "program": "dft", "energy_above_hull_meV_per_atom": 14, "magnetic_order": "ferromagnetic", "kind_of_order_is_decided_in_this_method": false}, "notes_on_the_results": {"notes": ["The plasma frequency is 2.68 eV along c, 2.46 along a and 2.05 along b, with a root mean square of 2.41.", "The resistivity times λ is 16.2 × 10⁻¹⁶ Ω m² along c, 24.1 along a and 32.9 along b, with a harmonic mean of 22.5.", "The mean plasma frequency is 1.67 eV for the majority spin and 1.74 eV for the minority spin, which add in squares. In these sums the two spins have 0.28 and 0.32 states per eV and atom, with root-mean-square velocities of 2.54 and 2.49 × 10⁵ m/s. With one relaxation time, the current's spin polarisation is 4%, in favour of the minority spin.", "The remaining notes are on the crystal's structure and ground state.", "The magnetic order is undecided, since the lowest states are too close to rank with confidence. DFT often gives a metal weak moments that the real one lacks, so this one's may not be real."]}, "run_times": {"this_property": ["r²SCAN single point with band energies, 5 runs (12 atoms, 420 k-points, spin-polarised): from 21 s (bands at 180 k-points) to 75 s (bands at 432 k-points) on 16 vCPUs, summing to 4.8 min.", "BoltzTraP2, band interpolation and Boltzmann transport, 3 runs (12 atoms, 15 bands): from 3 s (75 irreducible k-points) to 4 s (432 irreducible k-points) on 4 vCPUs (AMD EPYC), summing to 10 s.", "Together these used 78 vCPU-minutes."]}}